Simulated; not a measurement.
{"formula": "Hg6As2Br2Cl", "space_group": "P-1", "property": "Bader charges", "method": {"name": "r²SCAN+rVV10, with Bader's analysis of the density", "program": "our DFT code", "known_error": "In our tests on over 100 crystals, our DFT code's and VASP's mean charges of an element differed by 0.01 e in the median, and by about 0.3 e at most, in perchlorates, where our DFT code's match a calculation with all the electrons."}, "notes": ["Sites are numbered by element in the order of the structure's list, and are given only where an element's atoms differ by 0.05 e or more.", "A Bader charge is not an oxidation state: in a salt it's usually smaller, and in an alloy it also counts how the atoms share the space.", "Our own script averages the atoms' charges, and gives any maximum of the density on a bond between two like atoms of a non-metal or metalloid to those atoms.", "Electrons between the atoms, as in an electride, count as an atom's unless the density has a maximum there.", "The values leave out spin–orbit coupling."], "caution": "The crystal's structure or ground state is in some doubt; see the notes after the results.", "structure": {"cell": {"a": 4.59, "b": 8.295, "c": 9.182, "alpha": 119.37, "beta": 91.45, "gamma": 98.1}, "sites": [["Hg", "2i", 0.2273, 0.6178, 0.3869], ["Hg", "2i", 0.2241, 0.2641, 0.3522], ["Hg", "2i", 0.7461, 0.7882, 0.1471], ["As", "2i", 0.1574, 0.9428, 0.3842], ["Br", "2i", 0.324, 0.6202, 0.905], ["Cl", "1a", 0, 0, 0]], "relaxed_in": "r²SCAN+rVV10", "starting_structure": "a calculated one from the Alexandria database"}, "values": {"mean_charges_e": {"Hg": 0.25, "As": 0.0, "Br": -0.45, "Cl": -0.61}, "charges_of_unlike_sites_e": {"Hg1": 0.15, "Hg2": 0.19, "Hg3": 0.42}, "mean_basin_volumes_Å3": {"Hg": 27.1, "As": 23.4, "Br": 31.0, "Cl": 28.0}}, "ground_state": {"method": "r²SCAN+rVV10", "program": "our DFT code", "energy_above_hull_meV_per_atom": 95, "magnetic_order": "none"}, "notes_on_the_results": {"notes": ["The remaining notes are on the crystal's structure and ground state.", "The crystal's relaxation moved far from the starting structure."]}, "run_times": {"this_property": ["Our DFT code, r²SCAN+rVV10 single point with Bader charges (11 atoms, 324 k-points): 45 s on 16 vCPUs (Intel Xeon)."]}}